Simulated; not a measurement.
{"formula": "Li2SnF6", "space_group": "P4_2/mnm", "property": "elastic stiffness", "method": {"name": "r²SCAN, from the stresses under strains of about 1% with the atoms relaxed, at 0 K", "program": "dft", "known_error": "In our tests of r²SCAN on semiconductors and insulators without moments, the bulk modulus was typically 6% from the measured one (167 crystals), and the shear modulus 4%, mostly too high (57)."}, "notes": ["The constants are the independent ones, in Voigt's notation, with x along a and y in the plane of a and b.", "The first three moduli are a polycrystal's, as Hill's means of Reuss's and Voigt's bounds, and they give the sound speeds and the Debye temperature. The hydrostatic bulk modulus is a single crystal's, in the limit of zero pressure. The minimum conductivity is Cahill's estimate of what vibrations alone would carry in the same solid fully disordered, at high temperature, and isn't the crystal's.", "An elastically stable crystal can still have unstable vibrations.", "The values leave out spin–orbit coupling.", "The remaining notes are on the crystal's structure and ground state.", "The gap of a halide in r²SCAN is typically 25 to 35% too narrow, by our tests."], "structure": {"cell": {"a": 4.695, "c": 9.132}, "sites": [["Li", "4e", 0, 0, 0.3387], ["Sn", "2a", 0, 0, 0], ["F", "4f", 0.2982, 0.2982, 0], ["F", "8j", 0.3021, 0.3021, 0.3387]], "relaxed_in": "r²SCAN", "starting_structure": "a calculated one from the Materials Cloud three-dimensional crystals database, as copied in the data set Massive Atomic Diversity"}, "values": {"bulk_modulus_GPa": 54.9, "shear_modulus_GPa": 30.9, "young_modulus_GPa": 78.1, "poisson_ratio": 0.26, "elastically_stable": true, "elastic_constants_GPa": {"C11": 85.0, "C12": 50.2, "C13": 29.9, "C33": 104, "C44": 29.7, "C66": 49.9}, "density_g_per_cm3": 4.07, "hydrostatic_bulk_modulus_GPa": 54.9, "bulk_modulus_bounds_GPa": [54.9, 54.9], "shear_modulus_bounds_GPa": [29.1, 32.8], "universal_anisotropy_index": 0.64, "bulk_over_shear_modulus": 1.78, "young_moduli_along_x_y_z_GPa": [53.8, 53.8, 91.0], "linear_compressibilities_along_x_y_z_per_TPa": [6.04, 6.04, 6.13], "longitudinal_sound_speed_km_per_s": 4.86, "transverse_sound_speed_km_per_s": 2.76, "mean_sound_speed_km_per_s": 3.07, "debye_temperature_K": 408, "minimum_lattice_thermal_conductivity_W_per_m_K": 1.2}, "ground_state": {"method": "r²SCAN", "program": "dft", "energy_above_hull_meV_per_atom": 10, "magnetic_order": "none"}, "notes_on_the_results": {"notes": ["The remaining notes are on the crystal's structure and ground state.", "The crystal lies 10 meV per atom above another structure of this formula, one from the Materials Project in space group P-31m."]}, "run_times": {"this_property": ["r²SCAN relaxation in a fixed cell for the elastic constants, 5 runs (18 atoms, 100 k-points): from 6 s (1 step) to 13 s (5 steps) on 16 vCPUs (AMD EPYC), summing to 47 s."]}}